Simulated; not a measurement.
{"formula": "Ti2Pt2GaAl", "space_group": "P-6m2", "property": "a calculation that gave no result", "of": {"calculation": "magnetocrystalline anisotropy", "settings": {"functional": "r2SCAN", "self-consistent": false}}, "method": {"name": "magnetocrystalline anisotropy, for the crystal as relaxed in r²SCAN", "program": "dft"}, "notes": ["The remaining notes are on the crystal's structure and ground state.", "r²SCAN can give a metal moments that are too large, or that the real one lacks, and can choose the wrong order."], "structure": {"cell": {"a": 4.38, "c": 5.526}, "sites": [["Ti", "2g", 0, 0, 0.2562], ["Pt", "1c", "1/3", "2/3", 0], ["Pt", "1f", "2/3", "1/3", 0.5], ["Ga", "1d", "1/3", "2/3", 0.5], ["Al", "1e", "2/3", "1/3", 0]], "relaxed_in": "r²SCAN", "starting_structure": "a calculated one from the Open Quantum Materials Database"}, "ground_state": {"method": "r²SCAN", "program": "dft", "energy_above_hull_meV_per_atom": 13, "magnetic_order": "antiferromagnetic"}, "notes_on_the_results": {"notes": ["The anisotropy is not settled, since the spins' response to spin–orbit coupling could not be solved."]}, "run_times": {"this_calculation": ["r²SCAN single point with force-theorem magnetic anisotropy, stopped by an error (12 atoms, 324 k-points, spin-polarised): 57 s on 16 vCPUs (AMD EPYC)."]}}